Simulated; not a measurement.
{"formula": "BaPdZn2", "space_group": "R-3m", "property": "plasma frequency and Fermi velocity", "method": {"name": "r²SCAN", "program": "The DFT code and BoltzTraP2 26.3.1", "known_error": "In our tests on 28 metals, its plasma frequencies missed the measured ones by 13% in the median and were mostly too high, most of all in the magnets Fe and FeSn, at 1.7 and 2.6 times the measured."}, "notes": ["BoltzTraP2 interpolated the bands from 264 irreducible k-points. The sums over the Fermi surface are at 300 K, without spin–orbit coupling. The plasma frequency is Drude's, unscreened. All electrons are taken to have one mean free path λ, which isn't calculated. Correlations that make electrons heavier are left out."], "caution": "The crystal's structure or ground state is in some doubt; see the notes after the results.", "values": {"plasma_frequency_eV": 4.77, "rms_fermi_velocity_1e5_m_per_s": 6.34, "resistivity_times_mean_free_path_1e-16_ohm_m2": 15.4, "lowest_plasma_frequency_eV": 2.64, "highest_plasma_frequency_eV": 5.54, "resistivity_times_mean_free_path_along_best_axis_1e-16_ohm_m2": 12.1, "resistivity_times_mean_free_path_along_worst_axis_1e-16_ohm_m2": 34.0}, "structure": {"cell": {"a": 4.415, "c": 17.154}, "sites": [["Ba", "3a", 0, 0, 0], ["Pd", "3b", 0, 0, 0.5], ["Zn", "6c", 0, 0, 0.1929]], "relaxed_in": "r²SCAN", "starting_structure": "a calculated one from the Alexandria database"}, "ground_state": {"method": "r²SCAN", "program": "dft", "energy_above_hull_meV_per_atom": 10, "magnetic_order": "none"}, "notes_on_the_results": {"notes": ["The plasma frequency is 5.54 eV in the ab plane and 2.64 along c, with a root mean square of 4.77. On their own k-mesh, these sums have 0.52 states per eV and atom at the Fermi level.", "The resistivity times λ is 12.1 × 10⁻¹⁶ Ω m² in the ab plane and 34.0 along c, with a harmonic mean of 15.4.", "The remaining notes are on the crystal's structure and ground state.", "The crystal lies 10 meV per atom above another structure of this formula, one from OQMD in space group Cmcm."]}, "run_times": {"this_property": ["r²SCAN single point with band energies, 3 runs (4 atoms, 500 k-points): from 21 s (bands at 98 k-points) to 27 s (bands at 320 k-points) on 4 vCPUs (Intel Xeon), summing to 71 s.", "BoltzTraP2, band interpolation and Boltzmann transport, 2 runs (4 atoms, 3 bands): 7 s (98 irreducible k-points) and 10 s (264 irreducible k-points) on 4 vCPUs (Intel Xeon).", "Together these used 5.9 vCPU-minutes."]}}